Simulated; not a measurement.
{"step": "Ni(CH2CHCH2)2* → Ni(CH2CHCH2)(CH2CCH2)* + H*", "covered_by": "Si*, 14 in the cell, or 13.4 a nm²", "face": "δ-Ni₂Si(100)", "about": "Part of a network of reactions for the thermal atomic layer deposition of Ni2Si on itself. The slab was cut from the crystal at rev-vdW-DF2's lattice (a = 5.016, b = 3.715, c = 7.040 Å), and is 6.9 Å thick, with its lowest 44% of atoms held and Ni outermost. In rev-vdW-DF2 it had the lowest surface energy, by only 1 to 3%, of 57 endings of 9 low-index faces that aren't polar, each in its smallest cell, at chemical potentials midway between those of the film's equilibria with its two neighbouring solids. In rev-vdW-DF2's tests of this slab with Cl, CO and an adatom, a finer k-mesh than the energies' moved an energy of adsorption by up to 0.007 eV (0.5%), a wider cell (where the site was the same) by 0.009 eV (0.7%), and more held layers by 0.07 eV (5.0%), where the percentages are of those energies' mean size. The film is taken to be this form of the crystal, though it may grow in another, or be amorphous.", "method": "Plane-wave PAW DFT in our DFT code. rev-vdW-DF2 made the structures and vibrations, from starts that learned potentials proposed, and r²SCAN+rVV10, optB88-vdW and RPBE are single points on those structures. optB88-vdW is close kin to rev-vdW-DF2, so their agreement shows little. RPBE has no dispersion, so it binds large fragments too weakly, to the slab and to each other. A star marks what is adsorbed. Energies are electronic, with no zero-point energy unless they say so. PET-MAD ran with D3 dispersion. The slab is Ni48Si24, with its lowest 32 atoms held, in a cell of 1.05 nm² by 27.5 Å, with a dipole correction. Its k-mesh is 2×2 shifted for structures and 3×3 for energies, which are extrapolated from a Gaussian smearing of 0.2 eV. Each energy had a search for lower electronic states. rev-vdW-DF2's also tested for a magnet, and the other methods have spin only where it found one. In a bond or a structure the slab's atoms are marked (s) and the layer's (l), and z is from the slab's highest atom under the layer alone. Atoms count as bonded within 1.22 times the sum of their covalent radii plus 0.1 Å, and hollows of different stacking aren't told apart. Wavenumbers are with the slab held still, so by the reduced mass the stretch of a bond to one of its atoms is too low, by up to about half where that atom is much the lighter. The layer is held still too, so the stretch of a heavy atom's bond to one of its light atoms can be several times too low. The layer serves as the surface. Its atoms stay near their places in the lowest arrangement found in which all touch the slab, and none of the slab's moves by over about 1.8 Å. Each energy is taken against that layer alone. Whatever the equation names is added to the whole layer. Whether such a layer would form, or last at a process's temperature, isn't tested here. Each reactant and product is at its lowest found, in a cell of its own with the whole layer.", "the_layer_alone_in_rev-vdW-DF2": {"copies_by_their_bonds": {"Si to 2 Ni": 4, "Si to 3 Ni and 2 Si": 4, "Si to 2 Ni and 1 Si": 2, "Si to 3 Ni and 1 Si": 2, "Si to 1 Ni": 2}, "contacts_of_bonding_length_between_copies": {"Si–Si": 18}}, "search": "The learned potential PET-MAD began 18 scans and 40 guesses with the bonds half made, and refined the lowest. Another search began from a low pose of Ni(CH2CHCH2)2* that DFT had relaxed, and DFT also tried pulling that apart. DFT tried only the lowest few paths, and a lower one may exist. Moves between sites are taken to be faster than the step.", "known_errors": ["Against 15 barriers of small molecules on Ru, Rh, Ir and NiAl, derived from measurements (three are those of functionals that match molecular beams, one of them RPBE), the mean absolute error was 0.41 eV (46% of the mean size) in rev-vdW-DF2, 0.50 (55%) in r²SCAN+rVV10, 0.35 (39%) in optB88-vdW and 0.16 (18%) in RPBE. On average rev-vdW-DF2 put the 7 from the gas 0.56 eV (77%) too low, the 5 splittings on the surface 0.29 eV (31%) too low and the 3 recombinations 0.28 eV (22%) too high. In rev-vdW-DF2, 29 differences between them of over 0.2 eV (0.87 on average) were 58% off, and 86% had the right sign. So rev-vdW-DF2 missed our pass mark (0.2 eV and 25%, with differences under 50% off and 85% right in sign). RPBE met it. Trends between faces are barely tested. No measured case had a halogen, a precursor or a large ligand, or was on Mo or a silicide.", "In all 26 whole reactions that were checked against tabulated enthalpies (of metal halides, carbonyls and RuO₄), all four methods put the way from the gaseous precursor to the film too far uphill, by a mean 1.6 to 1.9 eV a molecule (47% to 57% of the mean size). Their spread doesn't show this error, and how it's shared among the steps is unknown.", "That check is of clean faces. Among spectators only two values were checked, water's binding among O on Ru and CO's barrier to burning among O on Rh (with 0.44 of a layer, against the measured 0.5), and the mean absolute error was 0.18 eV (20% of the mean size) in rev-vdW-DF2, 0.33 (37%) in r²SCAN+rVV10, 0.18 (21%) in optB88-vdW and 0.27 (30%) in RPBE. These are too few for a pass.", "A lower arrangement may exist. A fragment that is no step's reactant has seldom had such a start.", "Of 161 random states and tops on covered faces, a search twice as long from another seed found one lower by over 0.1 eV for 29 (18%), by 1.12 eV at most, and only a higher one for 25. It found one for 1 of the 2 that had none.", "In 14 random cases with no spin in the narrower cells, VASP's r²SCAN+rVV10 gave the saddles' heights over their two ends within 0.008 eV of this program's on average (1.0% of their mean size), and 0.04 eV at worst."], "outcome": "The top is a saddle that was converged on DFT's forces, with a negative curvature along its mode. DFT relaxations from its two sides gave the structures before and after it. Those could stop at 0.05 eV/Å, so either may be a shelf and no true minimum. It's the highest point of a path of several stages, not all of which DFT followed.", "top_above_the_reactants_eV": {"covered": {"rev-vdW-DF2": 1.62, "r²SCAN+rVV10": 1.93, "optB88-vdW": 1.49, "RPBE": 2.07, "range": "0.58 eV, 33% of their mean size (0.44 eV without RPBE)"}, "clean": {"rev-vdW-DF2": 0.98, "r²SCAN+rVV10": 0.97, "optB88-vdW": 1.05, "RPBE": 1.13}}, "top_above_the_free_molecule_eV": {"covered": {"rev-vdW-DF2": -1.31, "r²SCAN+rVV10": -1.58, "optB88-vdW": -1.36, "RPBE": 0.25, "range": "1.83 eV, 163% of their mean size (0.27 eV without RPBE)", "signs": "differ, but only by RPBE's"}, "clean": {"rev-vdW-DF2": -2.07, "r²SCAN+rVV10": -2.4, "optB88-vdW": -1.87, "RPBE": -0.24}}, "rise_of_the_top_from_the_clean_face_eV": {"rev-vdW-DF2": 0.76, "r²SCAN+rVV10": 0.82, "optB88-vdW": 0.51, "RPBE": 0.49, "range": "0.33 eV, 51% of their mean size (0.31 eV without RPBE)", "signs": "agree"}, "rates": {"about": "By transition-state theory, at kT/h over the highest in free energy of the top and the two sides, with no tunnelling, diffusion or count of equivalent paths. Where two fragments meet, a constant is per site, and is to be multiplied by both coverages. The adsorbate's atoms vibrate harmonically on a rigid slab, with imaginary modes and those under 50 cm⁻¹ raised to that, which understates the entropy of what is loosely bound. They leave out the layer's own vibrations and the entropy of its arrangements. The products apart have no energy here, so no rise to them is counted.", "°C": [200, 300, 400], "forward": {"rev-vdW-DF2_zero_point_change_to_the_top_eV": -0.2, "rev-vdW-DF2_prefactor_over_the_top_at_300_°C_per_s": "1.0e+12", "log10_rate_constant_per_s": {"rev-vdW-DF2": [-3.2, -0.5, 1.4], "r²SCAN+rVV10": [-6.5, -3.2, -0.9], "optB88-vdW": [-1.7, 0.7, 2.4], "RPBE": [-8.0, -4.5, -2.0], "range": [6.3, 5.2, 4.4], "range_without_RPBE": [4.8, 3.9, 3.3]}}, "from_the_gas": {"about": "Of an ideal gas that is trapped at every collision, and then either leaves or takes this step, on 15 sites a nm².", "collisions_per_site_and_s_at_10_Pa": [6800.0, 6200.0, 5700.0], "log10_chance_per_collision": {"rev-vdW-DF2": [0.0, 0.0, 0.0], "r²SCAN+rVV10": [0.0, 0.0, 0.0], "optB88-vdW": [0.0, 0.0, 0.0], "RPBE": [-7.5, -7.1, -6.9], "range": [7.5, 7.1, 6.9], "range_without_RPBE": [0.0, 0.0, 0.0]}}}, "in_rev-vdW-DF2": {"apart": {"Ni(CH2CHCH2)2*": "Ni to 2 Si; C to 1 Si (×2)", "H*": "H to 1 Si"}, "along_the_path": {"before": {"eV_against_the_top_on_the_structures_mesh": -0.7, "parting_C5–H6_Å": 1.12, "bonded": "Ni to 2 Si; C to 1 Si (×3)"}, "top": {"eV_against_the_top_on_the_structures_mesh": 0.0, "parting_C5–H6_Å": 1.59, "bonded": "Ni to 2 Si; C to 1 Si (×3); H to 1 Si"}, "after": {"eV_against_the_top_on_the_structures_mesh": -1.13, "parting_C5–H6_Å": 3.63, "bonded": "Ni to 2 Si; C to 1 Si (×3); H to 1 Si"}}, "at_the_top": {"bonds_to_the_slab_Å": {"Ni1–Si(l)": [2.27, 2.38], "C5–Si(l)": [1.93], "H6–Si(l)": [1.73], "C7–Si(l)": [1.93], "C15–Si(l)": [1.93]}, "own_bonds_Å": {"Ni1–C2": 2.04, "C2–C5": 1.43, "C5–C7": 1.53, "Ni1–C10": 2.04, "Ni1–C13": 2.15, "C10–C13": 1.39, "C13–C15": 1.5}, "bader_charge_e": -2.08, "bader_charges_e": {"Ni1": 0.19, "C2": -0.15, "C5": -0.67, "C7": -0.62, "C10": -0.12, "C13": -0.06, "C15": -0.62}, "work_function_eV": {"the_layer_alone": 4.92, "with_it": 4.03}, "wavenumbers_cm-1": "1057i 88 109 144 157 175 187 210 226 297 314 345 352 393 430 498 568 604 673 684 701 711 784 876 887 898 916 937 1027 1029 1055 1104 1128 1141 1177 1224 1241 1354 1366 1388 1417 1485 2882 2898 2938 2946 2946 3012 3017 3040 3103", "structure_Å": "Ni1 0.00 0.00 2.71; C2 1.81 0.58 3.44; H3 1.80 0.65 4.54; H4 2.52 -0.18 3.07; C5 1.73 1.80 2.69; H6 3.23 2.27 2.53; C7 1.00 3.01 3.28; H8 1.51 3.37 4.19; H9 -0.03 2.73 3.56; C10 -0.66 -0.83 4.45; H11 -1.74 -0.97 4.49; H12 -0.24 -0.14 5.19; C13 0.14 -1.81 3.86; H14 1.21 -1.84 4.09; C15 -0.43 -3.06 3.28; H16 -0.27 -3.88 4.00; H17 -1.53 -2.96 3.15; Si(l) -2.18 0.03 1.78; Si(l) -0.05 -0.30 0.46; Si(l) 1.61 1.52 0.79; Si(l) 4.68 1.94 1.65; Si(l) 0.99 4.38 1.92; Si(l) 0.28 -3.75 1.62"}}, "notes": ["Ni(CH2CHCH2)2* is bound differently on the clean face (Ni to 3 Ni and 2 Si; C to 1 Ni (×4); C to 2 Ni; H to 1 Ni), so the two faces' values are of unlike states.", "The two faces' tops are bound in unlike ways, so their difference includes a change of path."], "doubts": ["Some of these results are doubtful; see the notes after them."], "notes_on_the_results": {"doubts": ["Ni(CH2CHCH2)2* moves an atom of the slab or the layer by 0.91 Å, so it doesn't simply lie on the face as that was cut.", "H* moves an atom of the slab or the layer by 0.86 Å, so it doesn't simply lie on the face as that was cut.", "The top moves an atom of the slab or the layer by 1.07 Å, so it doesn't simply lie on the face as that was cut."]}, "run_times": ["a search for a fragment's layers with the learned potential PET-MAD (97 atoms): 3,870 s on 16 vCPUs (AMD EPYC).", "anneals by molecular dynamics, and relaxations with a learned potential, and not DFT (86 atoms): 100 s on one shared H100.", "relaxations with a learned potential, and not DFT (86 atoms): 1 s on one shared H100.", "rev-vdW-DF2 relaxation of a slab in our DFT code, 5 runs (86 atoms): 56 to 201 s each on 16 vCPUs (AMD EPYC, Intel Xeon).", "rev-vdW-DF2 single point on a slab in our DFT code, with a search for lower electronic states, 4 runs (86 to 103 atoms): 29 to 424 s each on 16 vCPUs (AMD EPYC, Intel Xeon).", "a search for a fragment's poses with the learned potential PET-MAD (103 atoms): 1,787 s on 16 vCPUs (AMD EPYC).", "a search for a step's saddles with the learned potential PET-MAD, 2 runs (103 atoms): 1,834 to 2,137 s each on 16 vCPUs (AMD EPYC).", "rev-vdW-DF2 search for a saddle and its ends in our DFT code, with the learned potential PET-MAD choosing the steps, 3 runs (103 atoms): 584 to 2,374 s each on 16 vCPUs (AMD EPYC).", "r²SCAN+rVV10 single point on a slab in our DFT code, with a search for lower electronic states, 2 runs (86 to 103 atoms): 289 to 488 s each on 16 vCPUs (AMD EPYC, Intel Xeon).", "optB88-vdW single point on a slab in our DFT code, with a search for lower electronic states, 2 runs (86 to 103 atoms): 77 to 109 s each on 16 vCPUs (Intel Xeon).", "RPBE single point on a slab in our DFT code, with a search for lower electronic states, 2 runs (86 to 103 atoms): 68 to 87 s each on 16 vCPUs (Intel Xeon).", "rev-vdW-DF2 force constants of an adsorbate by finite differences in our DFT code, 3 runs (103 atoms): 590 to 1,670 s each on 16 vCPUs (AMD EPYC, Intel Xeon)."]}